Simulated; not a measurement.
{"formula": "Rb2Mg(SeO4)2·6H2O", "space_group": "P2_1/c", "property": "refractive index and optical absorption", "method": {"name": "r²SCAN by independent particles, moved to HSE06's gap, without excitons, local fields, phonons or spin–orbit coupling", "program": "dft", "known_error": "In our tests on 54 crystals with direct gaps over 1.2 eV, it missed the refractive index measured below the gap by 3% on average, while Abbe numbers were about a quarter too high, and absorption near the edge was often only half the measured."}, "notes": ["The onsets share the error of HSE06's gap. In our tests on 19 crystals other than halides to which it gave over 6 eV, HSE06 missed the measured gap, mostly an edge of absorption, by 0.65 eV on average, and was usually too narrow.", "The remaining notes are on the crystal's structure and ground state.", "The gap in r²SCAN is typically 20 to 30% too narrow, by our tests."], "values": {"refractive_index_at_long_wavelengths": 1.53, "electronic_permittivity": 2.35, "refractive_index_at_589_nm": 1.54, "birefringence_at_long_wavelengths": 0.01, "birefringence_at_589_nm": 0.01, "abbe_number": 64, "onset_of_direct_absorption_at_1_per_μm_eV": 6.85, "onset_above_band_gap_eV": 0.61, "onset_of_direct_absorption_at_10_per_μm_eV": 7.38, "direct_absorption_at_589_nm_per_μm": 0, "efficiency_of_an_ideal_solar_cell_0.5_μm_thick_by_direct_absorption_percent": 0.0}, "measured": ["Measured: size of the birefringence 0.0124 (monoclinic Tutton's salt, single crystal, at 589 nm)."], "structure": {"cell": {"a": 6.347, "b": 12.575, "c": 9.351, "beta": 104.96}, "sites": [["Rb", "4e", 0.3382, 0.1559, 0.6321], ["Mg", "2a", 0, 0, 0], ["H", "4e", -0.0057, 0.184, 0.8534], ["H", "4e", 0.0738, 0.5949, 0.7664], ["H", "4e", 0.0926, 0.1256, 0.24], ["H", "4e", 0.3152, 0.0885, 0.209], ["H", "4e", 0.3295, 0.6383, 0.5259], ["H", "4e", 0.3375, 0.5574, 0.401], ["Se", "4e", 0.2722, 0.6374, 0.0956], ["O", "4e", 0.0195, 0.109, 0.8336], ["O", "4e", 0.0407, 0.6801, 0.1258], ["O", "4e", 0.1631, 0.1079, 0.1615], ["O", "4e", 0.2258, 0.5677, 0.9423], ["O", "4e", 0.2889, 0.5655, 0.4919], ["O", "4e", 0.403, 0.5607, 0.2335], ["O", "4e", 0.4312, 0.7396, 0.0868]], "relaxed_in": "r²SCAN", "starting_structure": "a calculated one from the Materials Project"}, "ground_state": {"method": "r²SCAN", "program": "dft", "energy_above_hull_meV_per_atom": 0, "magnetic_order": "none"}, "notes_on_the_results": {"notes": ["Every transition is moved up by 1.29 eV, which makes the least direct gap 6.24 eV, as in HSE06. That is also its band gap.", "The transition across r²SCAN's least direct gap, at Γ, is weak: its Kane energy 2|p|²/m is 0.03 eV, as a mean over polarisations. That is summed over the 4 transitions within about 0.03 eV of the lowest. The first transition at that point whose mean Kane energy is 1 eV or more lies 0.99 eV higher.", "Direct absorption that is under 1 per μm, but can still matter in a thick piece, begins at the least direct gap of 6.24 eV.", "Some polarisation reaches 1 per μm at 6.77 eV, and at 7.13 eV all of them do, a spread of 0.36 eV. The first polarisation lies at 43° from c and the last at 23° from a, 85° apart.", "Up to 13 eV, the mean ε₂, smoothed by 0.1 eV, has peaks of 2.1 at 8.4 eV, 2.2 at 10.0 eV and 2.0 at 12.3 eV."]}, "run_times": {"this_property": ["HSE06 single point with band energies (62 atoms, 12 k-points, bands at 6 k-points): 65 s on 32 vCPUs (Intel Xeon).", "r²SCAN single point with independent-particle optics (62 atoms, 24 k-points, 320 bands, k·p interpolation between the k-points): 3.0 min on 16 vCPUs (Intel Xeon).", "r²SCAN single point with independent-particle optics (62 atoms, 24 k-points, 1 k-point for the optics, 107 empty bands): 40 s on 16 vCPUs (Intel Xeon).", "Together these used 94 vCPU-minutes."]}}